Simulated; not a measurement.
{"series": "on α-cristobalite SiO₂(101) with 4.9 single silanols per nm²: first BL₃ binds at O–H and loses L as HL; and in this step H₂O replaces the grafted group's L with OH, releasing HL", "what_changes": "the ligand L", "about": "These values are gathered from the members' own records, and the series may have further members that aren't given here. A pair of members is compared in the methods that have both. The methods disagree on it if two put it in opposite orders, each by more than any stated margin, and it's otherwise too close to tell if one is within that margin. Signs are counted likewise. A percentage is null where the mean size is within the margin. Agreement between methods doesn't show that they're right.", "quantities": [{"quantity": "the barrier from the lowest earlier minimum on the surface to the saddle, in eV", "methods_and_checks": ["Plane-wave PAW DFT on slabs in VASP 6.6.1, with no zero-point terms. A learned potential proposed the structures, r²SCAN+rVV10 converged them, and any other method is a single point on those. This sort of step missed our check against measurements. Against 4 measured apparent activation energies, of silanes with silica's OH and of water with Al–CH₃, with zero-point terms added, r²SCAN+rVV10 was off by 0.27 eV on average (31% of their mean size), and too low in 2. On the same structures the error was 0.26 eV (30%) in HSE06-D3(BJ), 0.28 eV (33%) in rev-vdW-DF2, 0.48 eV (56%) in RPBE. Of 5 differences over 0.3 eV between those cases, r²SCAN+rVV10 had the right sign in 3, and was off by 0.45 eV (55%) on average. One reference was measured in supercritical CO₂, and one is our slope through two measured rates. No barrier of a metal precursor, or on a nitride, was checked. As a rough test of energies, one molecule's ligand exchanges in r²SCAN+rVV10 released this share of a whole cycle's measured heat, which includes the film's condensation: 72% for Al₂O₃. These checks, and any counts of repeated searches, are from calculations in our DFT code, another code. On our DFT code's structures for 81 cases, VASP's barriers and energies differed from that code's by a mean 0.016 eV in r²SCAN+rVV10 (1.4% of their mean size), by 0.009 eV or less in HSE06-D3(BJ) and RPBE (under 1%), and by 0.031 eV in rev-vdW-DF2 (3%). In the 38 quickest of 64 cases that were repeated whole, r²SCAN+rVV10's values differed by a median 0.013 eV (1%). But three of those searches ended with another path or site, and had values up to fourfold, or 1.5 eV, apart. RPBE has no dispersion term, so can put a state that dispersion binds, as it does a large adsorbed molecule, far too high. The methods' agreement is therefore also counted without it. A value “on a cluster” is a hybrid's on the slab, corrected to the named method on a cluster that is cut from it, and so isn't independent of that hybrid's."], "members": [{"member": "Br", "r²SCAN+rVV10": 0.43, "CCSD(T) on a cluster": 0.63, "HSE06-D3(BJ)": 0.49, "rev-vdW-DF2": 0.4, "RPBE": 0.35, "ωB97M-V on a cluster": 0.61}, {"member": "Et", "r²SCAN+rVV10": 1.35, "CCSD(T) on a cluster": 1.5, "HSE06-D3(BJ)": 1.36, "rev-vdW-DF2": 1.28, "RPBE": 1.25, "ωB97M-V on a cluster": 1.46}, {"member": "F", "r²SCAN+rVV10": 0.76, "CCSD(T) on a cluster": 0.89, "HSE06-D3(BJ)": 0.81, "rev-vdW-DF2": 0.72, "RPBE": 0.74, "ωB97M-V on a cluster": 0.86}, {"member": "H", "r²SCAN+rVV10": 0.76, "CCSD(T) on a cluster": 1.03, "HSE06-D3(BJ)": 0.84, "rev-vdW-DF2": 0.71, "RPBE": 0.8, "ωB97M-V on a cluster": 1.02}, {"member": "Me", "r²SCAN+rVV10": 1.39, "CCSD(T) on a cluster": 1.7, "HSE06-D3(BJ)": 1.5, "rev-vdW-DF2": 1.31, "RPBE": 1.66, "ωB97M-V on a cluster": 1.64}, {"member": "NMe₂", "note": "Its value was withheld."}, {"member": "OEt", "r²SCAN+rVV10": 0.72, "CCSD(T) on a cluster": 0.92, "HSE06-D3(BJ)": 0.82, "rev-vdW-DF2": 0.7, "RPBE": 0.95, "ωB97M-V on a cluster": 0.93}, {"member": "OMe", "note": "Its own record lists a doubt.", "r²SCAN+rVV10": 0.79, "CCSD(T) on a cluster": 1.02, "HSE06-D3(BJ)": 0.9, "rev-vdW-DF2": 0.77, "RPBE": 0.97, "ωB97M-V on a cluster": 1.02}, {"member": "OiPr", "r²SCAN+rVV10": 0.71, "CCSD(T) on a cluster": 0.88, "HSE06-D3(BJ)": 0.79, "rev-vdW-DF2": 0.68, "RPBE": 0.82, "ωB97M-V on a cluster": 0.87}], "agreement": {"margin": 0.03, "all methods but CCSD(T) on a cluster and RPBE and ωB97M-V on a cluster": {"on_each_member's_sign": {"agree": 8, "disagree": 0}, "on_each_pair's_order": {"agree": 19, "disagree": 0, "too_close_to_tell": 9}}, "all methods": {"on_each_member's_sign": {"agree": 8, "disagree": 0}, "on_each_pair's_order": {"agree": 18, "disagree": 3, "too_close_to_tell": 7}}, "HSE06-D3(BJ) against r²SCAN+rVV10": {"on_each_member's_sign": {"agree": 8, "disagree": 0}, "on_each_pair's_order": {"agree": 21, "disagree": 0, "too_close_to_tell": 7}, "mean_difference": 0.075, "mean_absolute_difference_as_percent_of_the_mean_size": 8.7, "mean_absolute_difference_in_changes_between_members_as_percent_of_their_mean_size": 11.1}, "rev-vdW-DF2 against r²SCAN+rVV10": {"on_each_member's_sign": {"agree": 8, "disagree": 0}, "on_each_pair's_order": {"agree": 20, "disagree": 0, "too_close_to_tell": 8}, "mean_difference": -0.0425, "mean_absolute_difference_as_percent_of_the_mean_size": 4.9, "mean_absolute_difference_in_changes_between_members_as_percent_of_their_mean_size": 7.3}, "CCSD(T) on a cluster against r²SCAN+rVV10": {"on_each_member's_sign": {"agree": 8, "disagree": 0}, "on_each_pair's_order": {"agree": 22, "disagree": 0, "too_close_to_tell": 6}, "mean_difference": 0.208, "mean_absolute_difference_as_percent_of_the_mean_size": 24.0, "mean_absolute_difference_in_changes_between_members_as_percent_of_their_mean_size": 20.1}, "RPBE against r²SCAN+rVV10": {"on_each_member's_sign": {"agree": 8, "disagree": 0}, "on_each_pair's_order": {"agree": 19, "disagree": 3, "too_close_to_tell": 6}, "mean_difference": 0.0787, "mean_absolute_difference_as_percent_of_the_mean_size": 14.9, "mean_absolute_difference_in_changes_between_members_as_percent_of_their_mean_size": 47.5}, "ωB97M-V on a cluster against r²SCAN+rVV10": {"on_each_member's_sign": {"agree": 8, "disagree": 0}, "on_each_pair's_order": {"agree": 22, "disagree": 1, "too_close_to_tell": 5}, "mean_difference": 0.188, "mean_absolute_difference_as_percent_of_the_mean_size": 21.7, "mean_absolute_difference_in_changes_between_members_as_percent_of_their_mean_size": 20.3}}}, {"quantity": "the largest rise on the whole way from the reactants to the products, any desorption included, in eV", "methods_and_checks": ["Plane-wave PAW DFT on slabs in VASP 6.6.1, with no zero-point terms. A learned potential proposed the structures, r²SCAN+rVV10 converged them, and any other method is a single point on those. This sort of step missed our check against measurements. Against 4 measured apparent activation energies, of silanes with silica's OH and of water with Al–CH₃, with zero-point terms added, r²SCAN+rVV10 was off by 0.27 eV on average (31% of their mean size), and too low in 2. On the same structures the error was 0.26 eV (30%) in HSE06-D3(BJ), 0.28 eV (33%) in rev-vdW-DF2, 0.48 eV (56%) in RPBE. Of 5 differences over 0.3 eV between those cases, r²SCAN+rVV10 had the right sign in 3, and was off by 0.45 eV (55%) on average. One reference was measured in supercritical CO₂, and one is our slope through two measured rates. No barrier of a metal precursor, or on a nitride, was checked. As a rough test of energies, one molecule's ligand exchanges in r²SCAN+rVV10 released this share of a whole cycle's measured heat, which includes the film's condensation: 72% for Al₂O₃. These checks, and any counts of repeated searches, are from calculations in our DFT code, another code. On our DFT code's structures for 81 cases, VASP's barriers and energies differed from that code's by a mean 0.016 eV in r²SCAN+rVV10 (1.4% of their mean size), by 0.009 eV or less in HSE06-D3(BJ) and RPBE (under 1%), and by 0.031 eV in rev-vdW-DF2 (3%). In the 38 quickest of 64 cases that were repeated whole, r²SCAN+rVV10's values differed by a median 0.013 eV (1%). But three of those searches ended with another path or site, and had values up to fourfold, or 1.5 eV, apart. RPBE has no dispersion term, so can put a state that dispersion binds, as it does a large adsorbed molecule, far too high. The methods' agreement is therefore also counted without it. A value “on a cluster” is a hybrid's on the slab, corrected to the named method on a cluster that is cut from it, and so isn't independent of that hybrid's."], "members": [{"member": "Br", "r²SCAN+rVV10": 0.56, "CCSD(T) on a cluster": 0.63, "HSE06-D3(BJ)": 0.62, "rev-vdW-DF2": 0.5, "RPBE": 0.35, "ωB97M-V on a cluster": 0.61}, {"member": "Et", "r²SCAN+rVV10": 1.35, "CCSD(T) on a cluster": 1.5, "HSE06-D3(BJ)": 1.36, "rev-vdW-DF2": 1.28, "RPBE": 1.25, "ωB97M-V on a cluster": 1.46}, {"member": "F", "r²SCAN+rVV10": 1.02, "CCSD(T) on a cluster": 0.89, "HSE06-D3(BJ)": 0.94, "rev-vdW-DF2": 0.91, "RPBE": 0.74, "ωB97M-V on a cluster": 0.95}, {"member": "H", "r²SCAN+rVV10": 0.76, "CCSD(T) on a cluster": 1.03, "HSE06-D3(BJ)": 0.84, "rev-vdW-DF2": 0.71, "RPBE": 0.8, "ωB97M-V on a cluster": 1.02}, {"member": "Me", "r²SCAN+rVV10": 1.39, "CCSD(T) on a cluster": 1.7, "HSE06-D3(BJ)": 1.5, "rev-vdW-DF2": 1.31, "RPBE": 1.66, "ωB97M-V on a cluster": 1.64}, {"member": "NMe₂", "note": "Its value was withheld."}, {"member": "OEt", "r²SCAN+rVV10": 1.05, "CCSD(T) on a cluster": 1.03, "HSE06-D3(BJ)": 0.99, "rev-vdW-DF2": 1.0, "RPBE": 0.95, "ωB97M-V on a cluster": 1.04}, {"member": "OMe", "note": "Its own record lists a doubt.", "r²SCAN+rVV10": 1.09, "CCSD(T) on a cluster": 1.09, "HSE06-D3(BJ)": 1.03, "rev-vdW-DF2": 1.06, "RPBE": 0.97, "ωB97M-V on a cluster": 1.09}, {"member": "OiPr", "r²SCAN+rVV10": 1.21, "CCSD(T) on a cluster": 1.15, "HSE06-D3(BJ)": 1.1, "rev-vdW-DF2": 1.15, "RPBE": 0.82, "ωB97M-V on a cluster": 1.15}], "agreement": {"margin": 0.03, "all methods but CCSD(T) on a cluster and RPBE and ωB97M-V on a cluster": {"on_each_member's_sign": {"agree": 8, "disagree": 0}, "on_each_pair's_order": {"agree": 26, "disagree": 0, "too_close_to_tell": 2}}, "all methods": {"on_each_member's_sign": {"agree": 8, "disagree": 0}, "on_each_pair's_order": {"agree": 20, "disagree": 3, "too_close_to_tell": 5}}, "HSE06-D3(BJ) against r²SCAN+rVV10": {"on_each_member's_sign": {"agree": 8, "disagree": 0}, "on_each_pair's_order": {"agree": 27, "disagree": 0, "too_close_to_tell": 1}, "mean_difference": -0.00625, "mean_absolute_difference_as_percent_of_the_mean_size": 6.8, "mean_absolute_difference_in_changes_between_members_as_percent_of_their_mean_size": 29.6}, "rev-vdW-DF2 against r²SCAN+rVV10": {"on_each_member's_sign": {"agree": 8, "disagree": 0}, "on_each_pair's_order": {"agree": 26, "disagree": 0, "too_close_to_tell": 2}, "mean_difference": -0.0638, "mean_absolute_difference_as_percent_of_the_mean_size": 6.0, "mean_absolute_difference_in_changes_between_members_as_percent_of_their_mean_size": 8.2}, "CCSD(T) on a cluster against r²SCAN+rVV10": {"on_each_member's_sign": {"agree": 8, "disagree": 0}, "on_each_pair's_order": {"agree": 25, "disagree": 1, "too_close_to_tell": 2}, "mean_difference": 0.0737, "mean_absolute_difference_as_percent_of_the_mean_size": 12.0, "mean_absolute_difference_in_changes_between_members_as_percent_of_their_mean_size": 56.7}, "RPBE against r²SCAN+rVV10": {"on_each_member's_sign": {"agree": 8, "disagree": 0}, "on_each_pair's_order": {"agree": 22, "disagree": 3, "too_close_to_tell": 3}, "mean_difference": -0.111, "mean_absolute_difference_as_percent_of_the_mean_size": 17.9, "mean_absolute_difference_in_changes_between_members_as_percent_of_their_mean_size": 70.1}, "ωB97M-V on a cluster against r²SCAN+rVV10": {"on_each_member's_sign": {"agree": 8, "disagree": 0}, "on_each_pair's_order": {"agree": 25, "disagree": 1, "too_close_to_tell": 2}, "mean_difference": 0.0662, "mean_absolute_difference_as_percent_of_the_mean_size": 9.6, "mean_absolute_difference_in_changes_between_members_as_percent_of_their_mean_size": 45.6}}}, {"quantity": "the saddle's energy from the gas, in eV", "methods_and_checks": ["Plane-wave PAW DFT on slabs in VASP 6.6.1, with no zero-point terms. A learned potential proposed the structures, r²SCAN+rVV10 converged them, and any other method is a single point on those. This sort of step missed our check against measurements. Against 4 measured apparent activation energies, of silanes with silica's OH and of water with Al–CH₃, with zero-point terms added, r²SCAN+rVV10 was off by 0.27 eV on average (31% of their mean size), and too low in 2. On the same structures the error was 0.26 eV (30%) in HSE06-D3(BJ), 0.28 eV (33%) in rev-vdW-DF2, 0.48 eV (56%) in RPBE. Of 5 differences over 0.3 eV between those cases, r²SCAN+rVV10 had the right sign in 3, and was off by 0.45 eV (55%) on average. One reference was measured in supercritical CO₂, and one is our slope through two measured rates. No barrier of a metal precursor, or on a nitride, was checked. As a rough test of energies, one molecule's ligand exchanges in r²SCAN+rVV10 released this share of a whole cycle's measured heat, which includes the film's condensation: 72% for Al₂O₃. These checks, and any counts of repeated searches, are from calculations in our DFT code, another code. On our DFT code's structures for 81 cases, VASP's barriers and energies differed from that code's by a mean 0.016 eV in r²SCAN+rVV10 (1.4% of their mean size), by 0.009 eV or less in HSE06-D3(BJ) and RPBE (under 1%), and by 0.031 eV in rev-vdW-DF2 (3%). In the 38 quickest of 64 cases that were repeated whole, r²SCAN+rVV10's values differed by a median 0.013 eV (1%). But three of those searches ended with another path or site, and had values up to fourfold, or 1.5 eV, apart. RPBE has no dispersion term, so can put a state that dispersion binds, as it does a large adsorbed molecule, far too high. The methods' agreement is therefore also counted without it. A value “on a cluster” is a hybrid's on the slab, corrected to the named method on a cluster that is cut from it, and so isn't independent of that hybrid's."], "members": [{"member": "Br", "r²SCAN+rVV10": -0.74, "CCSD(T) on a cluster": -0.44, "HSE06-D3(BJ)": -0.65, "rev-vdW-DF2": -0.66, "RPBE": -0.14, "ωB97M-V on a cluster": -0.53}, {"member": "Et", "r²SCAN+rVV10": 0.71, "CCSD(T) on a cluster": 0.93, "HSE06-D3(BJ)": 0.78, "rev-vdW-DF2": 0.7, "RPBE": 1.04, "ωB97M-V on a cluster": 0.88}, {"member": "F", "r²SCAN+rVV10": -0.19, "CCSD(T) on a cluster": 0.03, "HSE06-D3(BJ)": -0.1, "rev-vdW-DF2": -0.14, "RPBE": 0.33, "ωB97M-V on a cluster": -0.05}, {"member": "H", "r²SCAN+rVV10": -0.18, "CCSD(T) on a cluster": 0.21, "HSE06-D3(BJ)": -0.1, "rev-vdW-DF2": -0.15, "RPBE": 0.33, "ωB97M-V on a cluster": 0.14}, {"member": "Me", "r²SCAN+rVV10": 0.66, "CCSD(T) on a cluster": 1.0, "HSE06-D3(BJ)": 0.77, "rev-vdW-DF2": 0.63, "RPBE": 1.26, "ωB97M-V on a cluster": 0.93}, {"member": "NMe₂", "note": "Its value was withheld."}, {"member": "OEt", "r²SCAN+rVV10": -0.02, "CCSD(T) on a cluster": 0.22, "HSE06-D3(BJ)": 0.1, "rev-vdW-DF2": 0.02, "RPBE": 0.55, "ωB97M-V on a cluster": 0.21}, {"member": "OMe", "note": "Its own record lists a doubt.", "r²SCAN+rVV10": 0.02, "CCSD(T) on a cluster": 0.28, "HSE06-D3(BJ)": 0.16, "rev-vdW-DF2": 0.06, "RPBE": 0.6, "ωB97M-V on a cluster": 0.27}, {"member": "OiPr", "r²SCAN+rVV10": 0.04, "CCSD(T) on a cluster": 0.28, "HSE06-D3(BJ)": 0.17, "rev-vdW-DF2": 0.09, "RPBE": 0.64, "ωB97M-V on a cluster": 0.27}], "agreement": {"margin": 0.03, "all methods but CCSD(T) on a cluster and RPBE and ωB97M-V on a cluster": {"on_each_member's_sign": {"agree": 6, "disagree": 0, "too_close_to_tell": 2}, "on_each_pair's_order": {"agree": 25, "disagree": 0, "too_close_to_tell": 3}}, "all methods": {"on_each_member's_sign": {"agree": 4, "disagree": 2, "too_close_to_tell": 2}, "on_each_pair's_order": {"agree": 24, "disagree": 1, "too_close_to_tell": 3}}, "HSE06-D3(BJ) against r²SCAN+rVV10": {"on_each_member's_sign": {"agree": 6, "disagree": 0, "too_close_to_tell": 2}, "on_each_pair's_order": {"agree": 25, "disagree": 0, "too_close_to_tell": 3}, "mean_difference": 0.104, "mean_absolute_difference_as_percent_of_the_mean_size": 32.4, "mean_absolute_difference_in_changes_between_members_as_percent_of_their_mean_size": 5.6}, "rev-vdW-DF2 against r²SCAN+rVV10": {"on_each_member's_sign": {"agree": 6, "disagree": 0, "too_close_to_tell": 2}, "on_each_pair's_order": {"agree": 26, "disagree": 0, "too_close_to_tell": 2}, "mean_difference": 0.0312, "mean_absolute_difference_as_percent_of_the_mean_size": 12.9, "mean_absolute_difference_in_changes_between_members_as_percent_of_their_mean_size": 7.5}, "CCSD(T) on a cluster against r²SCAN+rVV10": {"on_each_member's_sign": {"agree": 4, "disagree": 1, "too_close_to_tell": 3}, "on_each_pair's_order": {"agree": 24, "disagree": 1, "too_close_to_tell": 3}, "mean_difference": 0.276, "mean_absolute_difference_as_percent_of_the_mean_size": 86.3, "mean_absolute_difference_in_changes_between_members_as_percent_of_their_mean_size": 13.2}, "RPBE against r²SCAN+rVV10": {"on_each_member's_sign": {"agree": 4, "disagree": 2, "too_close_to_tell": 2}, "on_each_pair's_order": {"agree": 25, "disagree": 1, "too_close_to_tell": 2}, "mean_difference": 0.539, "mean_absolute_difference_as_percent_of_the_mean_size": 168.4, "mean_absolute_difference_in_changes_between_members_as_percent_of_their_mean_size": 17.2}, "ωB97M-V on a cluster against r²SCAN+rVV10": {"on_each_member's_sign": {"agree": 5, "disagree": 1, "too_close_to_tell": 2}, "on_each_pair's_order": {"agree": 25, "disagree": 1, "too_close_to_tell": 2}, "mean_difference": 0.228, "mean_absolute_difference_as_percent_of_the_mean_size": 71.1, "mean_absolute_difference_in_changes_between_members_as_percent_of_their_mean_size": 12.5}}}, {"quantity": "the adsorption energy, in eV", "methods_and_checks": ["Plane-wave PAW DFT on slabs in VASP 6.6.1, with no zero-point terms. A learned potential proposed the structures, r²SCAN+rVV10 converged them, and any other method is a single point on those. This sort of step missed our check against measurements. Against 4 measured apparent activation energies, of silanes with silica's OH and of water with Al–CH₃, with zero-point terms added, r²SCAN+rVV10 was off by 0.27 eV on average (31% of their mean size), and too low in 2. On the same structures the error was 0.26 eV (30%) in HSE06-D3(BJ), 0.28 eV (33%) in rev-vdW-DF2, 0.48 eV (56%) in RPBE. Of 5 differences over 0.3 eV between those cases, r²SCAN+rVV10 had the right sign in 3, and was off by 0.45 eV (55%) on average. One reference was measured in supercritical CO₂, and one is our slope through two measured rates. No barrier of a metal precursor, or on a nitride, was checked. As a rough test of energies, one molecule's ligand exchanges in r²SCAN+rVV10 released this share of a whole cycle's measured heat, which includes the film's condensation: 72% for Al₂O₃. These checks, and any counts of repeated searches, are from calculations in our DFT code, another code. On our DFT code's structures for 81 cases, VASP's barriers and energies differed from that code's by a mean 0.016 eV in r²SCAN+rVV10 (1.4% of their mean size), by 0.009 eV or less in HSE06-D3(BJ) and RPBE (under 1%), and by 0.031 eV in rev-vdW-DF2 (3%). In the 38 quickest of 64 cases that were repeated whole, r²SCAN+rVV10's values differed by a median 0.013 eV (1%). But three of those searches ended with another path or site, and had values up to fourfold, or 1.5 eV, apart. RPBE has no dispersion term, so can put a state that dispersion binds, as it does a large adsorbed molecule, far too high. The methods' agreement is therefore also counted without it. A value “on a cluster” is a hybrid's on the slab, corrected to the named method on a cluster that is cut from it, and so isn't independent of that hybrid's."], "members": [{"member": "Br", "r²SCAN+rVV10": -1.17, "CCSD(T) on a cluster": -1.06, "HSE06-D3(BJ)": -1.14, "rev-vdW-DF2": -1.06, "RPBE": -0.49, "ωB97M-V on a cluster": -1.13}, {"member": "Et", "r²SCAN+rVV10": -0.63, "CCSD(T) on a cluster": -0.57, "HSE06-D3(BJ)": -0.58, "rev-vdW-DF2": -0.57, "RPBE": -0.21, "ωB97M-V on a cluster": -0.58}, {"member": "F", "r²SCAN+rVV10": -0.95, "CCSD(T) on a cluster": -0.86, "HSE06-D3(BJ)": -0.92, "rev-vdW-DF2": -0.85, "RPBE": -0.41, "ωB97M-V on a cluster": -0.91}, {"member": "H", "r²SCAN+rVV10": -0.94, "CCSD(T) on a cluster": -0.83, "HSE06-D3(BJ)": -0.93, "rev-vdW-DF2": -0.86, "RPBE": -0.47, "ωB97M-V on a cluster": -0.88}, {"member": "Me", "r²SCAN+rVV10": -0.73, "CCSD(T) on a cluster": -0.7, "HSE06-D3(BJ)": -0.72, "rev-vdW-DF2": -0.68, "RPBE": -0.4, "ωB97M-V on a cluster": -0.71}, {"member": "NMe₂", "note": "Its own record lists a doubt.", "r²SCAN+rVV10": -0.77, "CCSD(T) on a cluster": -0.7, "HSE06-D3(BJ)": -0.74, "rev-vdW-DF2": -0.74, "RPBE": -0.46, "ωB97M-V on a cluster": -0.72}, {"member": "OEt", "r²SCAN+rVV10": -0.74, "CCSD(T) on a cluster": -0.71, "HSE06-D3(BJ)": -0.73, "rev-vdW-DF2": -0.68, "RPBE": -0.41, "ωB97M-V on a cluster": -0.72}, {"member": "OMe", "note": "Its own record lists a doubt.", "r²SCAN+rVV10": -0.77, "CCSD(T) on a cluster": -0.74, "HSE06-D3(BJ)": -0.74, "rev-vdW-DF2": -0.7, "RPBE": -0.38, "ωB97M-V on a cluster": -0.74}, {"member": "OiPr", "r²SCAN+rVV10": -0.67, "CCSD(T) on a cluster": -0.6, "HSE06-D3(BJ)": -0.62, "rev-vdW-DF2": -0.6, "RPBE": -0.18, "ωB97M-V on a cluster": -0.6}], "agreement": {"margin": 0.03, "all methods but CCSD(T) on a cluster and RPBE and ωB97M-V on a cluster": {"on_each_member's_sign": {"agree": 9, "disagree": 0}, "on_each_pair's_order": {"agree": 28, "disagree": 0, "too_close_to_tell": 8}}, "all methods": {"on_each_member's_sign": {"agree": 9, "disagree": 0}, "on_each_pair's_order": {"agree": 21, "disagree": 2, "too_close_to_tell": 13}}, "HSE06-D3(BJ) against r²SCAN+rVV10": {"on_each_member's_sign": {"agree": 9, "disagree": 0}, "on_each_pair's_order": {"agree": 29, "disagree": 0, "too_close_to_tell": 7}, "mean_difference": 0.0278, "mean_absolute_difference_as_percent_of_the_mean_size": 3.4, "mean_absolute_difference_in_changes_between_members_as_percent_of_their_mean_size": 9.3}, "rev-vdW-DF2 against r²SCAN+rVV10": {"on_each_member's_sign": {"agree": 9, "disagree": 0}, "on_each_pair's_order": {"agree": 29, "disagree": 0, "too_close_to_tell": 7}, "mean_difference": 0.07, "mean_absolute_difference_as_percent_of_the_mean_size": 8.5, "mean_absolute_difference_in_changes_between_members_as_percent_of_their_mean_size": 15.1}, "CCSD(T) on a cluster against r²SCAN+rVV10": {"on_each_member's_sign": {"agree": 9, "disagree": 0}, "on_each_pair's_order": {"agree": 29, "disagree": 0, "too_close_to_tell": 7}, "mean_difference": 0.0667, "mean_absolute_difference_as_percent_of_the_mean_size": 8.1, "mean_absolute_difference_in_changes_between_members_as_percent_of_their_mean_size": 20.0}, "RPBE against r²SCAN+rVV10": {"on_each_member's_sign": {"agree": 9, "disagree": 0}, "on_each_pair's_order": {"agree": 22, "disagree": 1, "too_close_to_tell": 13}, "mean_difference": 0.44, "mean_absolute_difference_as_percent_of_the_mean_size": 53.7, "mean_absolute_difference_in_changes_between_members_as_percent_of_their_mean_size": 72.8}, "ωB97M-V on a cluster against r²SCAN+rVV10": {"on_each_member's_sign": {"agree": 9, "disagree": 0}, "on_each_pair's_order": {"agree": 28, "disagree": 0, "too_close_to_tell": 8}, "mean_difference": 0.0422, "mean_absolute_difference_as_percent_of_the_mean_size": 5.2, "mean_absolute_difference_in_changes_between_members_as_percent_of_their_mean_size": 10.7}}}, {"quantity": "the reaction energy, in eV", "methods_and_checks": ["Plane-wave PAW DFT on slabs in VASP 6.6.1, with no zero-point terms. A learned potential proposed the structures, r²SCAN+rVV10 converged them, and any other method is a single point on those. This sort of step missed our check against measurements. Against 4 measured apparent activation energies, of silanes with silica's OH and of water with Al–CH₃, with zero-point terms added, r²SCAN+rVV10 was off by 0.27 eV on average (31% of their mean size), and too low in 2. On the same structures the error was 0.26 eV (30%) in HSE06-D3(BJ), 0.28 eV (33%) in rev-vdW-DF2, 0.48 eV (56%) in RPBE. Of 5 differences over 0.3 eV between those cases, r²SCAN+rVV10 had the right sign in 3, and was off by 0.45 eV (55%) on average. One reference was measured in supercritical CO₂, and one is our slope through two measured rates. No barrier of a metal precursor, or on a nitride, was checked. As a rough test of energies, one molecule's ligand exchanges in r²SCAN+rVV10 released this share of a whole cycle's measured heat, which includes the film's condensation: 72% for Al₂O₃. These checks, and any counts of repeated searches, are from calculations in our DFT code, another code. On our DFT code's structures for 81 cases, VASP's barriers and energies differed from that code's by a mean 0.016 eV in r²SCAN+rVV10 (1.4% of their mean size), by 0.009 eV or less in HSE06-D3(BJ) and RPBE (under 1%), and by 0.031 eV in rev-vdW-DF2 (3%). In the 38 quickest of 64 cases that were repeated whole, r²SCAN+rVV10's values differed by a median 0.013 eV (1%). But three of those searches ended with another path or site, and had values up to fourfold, or 1.5 eV, apart. RPBE has no dispersion term, so can put a state that dispersion binds, as it does a large adsorbed molecule, far too high. The methods' agreement is therefore also counted without it. A value “on a cluster” is a hybrid's on the slab, corrected to the named method on a cluster that is cut from it, and so isn't independent of that hybrid's."], "members": [{"member": "Br", "r²SCAN+rVV10": -0.77, "HSE06-D3(BJ)": -0.7, "rev-vdW-DF2": -0.69, "RPBE": -0.67}, {"member": "Et", "r²SCAN+rVV10": -1.56, "HSE06-D3(BJ)": -1.46, "rev-vdW-DF2": -1.48, "RPBE": -1.62}, {"member": "F", "r²SCAN+rVV10": -0.04, "HSE06-D3(BJ)": -0.09, "rev-vdW-DF2": -0.05, "RPBE": 0.04}, {"member": "H", "r²SCAN+rVV10": -1.58, "HSE06-D3(BJ)": -1.46, "rev-vdW-DF2": -1.54, "RPBE": -1.28}, {"member": "Me", "r²SCAN+rVV10": -1.66, "HSE06-D3(BJ)": -1.57, "rev-vdW-DF2": -1.57, "RPBE": -1.5}, {"member": "NMe₂", "note": "Its own record lists a doubt.", "r²SCAN+rVV10": -0.58, "HSE06-D3(BJ)": -0.55, "rev-vdW-DF2": -0.53, "RPBE": -0.99}, {"member": "OEt", "r²SCAN+rVV10": 0.08, "HSE06-D3(BJ)": 0.1, "rev-vdW-DF2": 0.12, "RPBE": -0.19}, {"member": "OMe", "note": "Its own record lists a doubt.", "r²SCAN+rVV10": 0.03, "HSE06-D3(BJ)": 0.04, "rev-vdW-DF2": 0.07, "RPBE": -0.08}, {"member": "OiPr", "r²SCAN+rVV10": 0.13, "HSE06-D3(BJ)": 0.16, "rev-vdW-DF2": 0.17, "RPBE": -0.23}], "agreement": {"margin": 0.03, "all methods but RPBE": {"on_each_member's_sign": {"agree": 8, "disagree": 0, "too_close_to_tell": 1}, "on_each_pair's_order": {"agree": 34, "disagree": 0, "too_close_to_tell": 2}}, "all methods": {"on_each_member's_sign": {"agree": 5, "disagree": 4}, "on_each_pair's_order": {"agree": 26, "disagree": 9, "too_close_to_tell": 1}}, "HSE06-D3(BJ) against r²SCAN+rVV10": {"on_each_member's_sign": {"agree": 8, "disagree": 0, "too_close_to_tell": 1}, "on_each_pair's_order": {"agree": 35, "disagree": 0, "too_close_to_tell": 1}, "mean_difference": 0.0467, "mean_absolute_difference_as_percent_of_the_mean_size": 8.1, "mean_absolute_difference_in_changes_between_members_as_percent_of_their_mean_size": 7.0}, "rev-vdW-DF2 against r²SCAN+rVV10": {"on_each_member's_sign": {"agree": 8, "disagree": 0, "too_close_to_tell": 1}, "on_each_pair's_order": {"agree": 34, "disagree": 0, "too_close_to_tell": 2}, "mean_difference": 0.05, "mean_absolute_difference_as_percent_of_the_mean_size": 7.3, "mean_absolute_difference_in_changes_between_members_as_percent_of_their_mean_size": 3.8}, "RPBE against r²SCAN+rVV10": {"on_each_member's_sign": {"agree": 5, "disagree": 3, "too_close_to_tell": 1}, "on_each_pair's_order": {"agree": 27, "disagree": 8, "too_close_to_tell": 1}, "mean_difference": -0.0633, "mean_absolute_difference_as_percent_of_the_mean_size": 28.8, "mean_absolute_difference_in_changes_between_members_as_percent_of_their_mean_size": 33.2}}}]}